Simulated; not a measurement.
{"reaction": "RhCp(CO)2 + NH3 → Rh(NH2)(CO)2 + CpH", "what": "Exchange of Cp in dicarbonyl(cyclopentadienyl)rhodium with NH3, in the gas", "ligands": {"Cp": "cyclopentadienyl", "CO": "carbonyl", "NH2": "amido"}, "about": "Each species is calculated as one uncharged molecule in vacuum, in its lowest form found, whatever its form in a real solid, liquid or vapour. Molecules are chosen to fill series, and some have never been made.", "series": ["Exchange of Cp in MCp(CO)2 with NH3, in the gas", "Exchange of X in Rh(CO)2X with NH3, in the gas"], "method": {"program": "The DFT code, in Gaussian basis sets, with all electrons and scalar relativity (X2C).", "structures": "Shapes, conformers and spins were searched with the learned potential OrbMol-v2. The lowest few of each spin were then relaxed in PBE0-D3(BJ), which also gave the harmonic vibrations. That used x2c-TZVPPall on C and H, and the energies' basis on other atoms.", "energies": "Single points on those structures, each with a search for lower electronic states, in x2c-TZVPPall (quadruple zeta from K on) with added diffuse functions, and with no counterpoise correction. Open shells are unrestricted, and so is a singlet where that lowers it. Each species has the spin that is lowest in ωB97M-V, which is the main method. ωB97M(2) is a double hybrid. Its second-order term can fail badly for a partly filled d shell, above all in the first row.", "CCSD(T)": "On restricted Hartree–Fock orbitals, in x2c-TZVPPall, plus MP2's change on going to x2c-QZVPPall with added diffuse functions. Hf to Hg instead have cc-pwCVTZ-PP and cc-pwCVQZ-PP, with core potentials. The valence is correlated, with any shells just under it, and the rest is frozen. It isn't extrapolated to a complete basis.", "thermal_terms": "An ideal gas at 1 bar, of rigid rotors with PBE0-D3(BJ)'s unscaled harmonic vibrations. The entropy of modes under about 100 cm⁻¹ is damped by Grimme's formula. Only one conformer counts, so entropies and free energies of floppy molecules are rough. All the methods share these terms, and the spin–orbit shift.", "charges_and_bond_orders": "Intrinsic charges and spin populations come from the DFT code's own form of intrinsic atomic orbitals, and bond orders are Wiberg–Mayer indices in similar orbitals.", "spin_orbit_coupling": "Its shift is that of self-consistent two-component PBE0, in a triple-zeta basis with spin–orbit core potentials on heavy atoms. A light degenerate radical has its first-order lowering instead, and a free F, Cl or Br atom has its hydride's shift plus that lowering (an atom's from the DFT code's built-in PBE atom)."}, "check_against_measurements": "This reaction counts as unchecked, as the check had too few cases like it. On 30 measured exchange enthalpies (nearly all the mean, per ligand, of replacing all of a centre's halides, methyls or hydrides with HF or water), ωB97M-V is off by a mean of 5 kJ/mol (11%), and passes the marks that were set beforehand.", "check_of_the_search": "Of 139 random reactions that were searched again, with 2.5 times the effort and other random starts, 0 of 263 species and 2 of 32 saddles came out over 4 kJ/mol lower. The largest fall in a barrier was 41 kJ/mol (13%). The reaction enthalpies moved by a mean of 0.1 kJ/mol (0.04%). That leaves out 1 whose repeat hadn't ended.", "products_less_reactants": {"enthalpy_at_298_K_kJ_per_mol": {"ωB97M-V": 188.1, "PBE0-D3(BJ)": 180.7, "r²SCAN-D4": 173.0, "ωB97M(2)": 205.7, "CCSD(T)": 189.2}, "agreement": "The 5 values agree on its sign. They span 33 kJ/mol, or 17% of ωB97M-V's.", "its_parts_kJ_per_mol": {"ωB97M-V electronic energy": 192.1, "spin–orbit shift": 0.0, "PBE0-D3(BJ) zero-point energy": -1.3, "heating to 298 K": -2.6}, "PBE0-D3(BJ)_entropy_at_298_K_J_per_mol_K": 31, "ωB97M-V_Gibbs_energy_at_1_bar_kJ_per_mol": {"298 K": 179, "500 K": 172, "700 K": 165}, "D3(BJ)_dispersion's_part_of_PBE0's_value_kJ_per_mol": 8.4}, "barrier": {"path": "One step, in the reactant's spin, in which one molecule of the co-reactant binds to the centre, and passes a hydrogen to the leaving ligand's donor atom. No other mechanism was searched, and one may be faster. Any complex of the two reactants isn't calculated here. Where a Lewis acid meets a base such as NH3 or H2O, the barrier from their complex can be higher by 100 kJ/mol or more.", "search": "It's the lowest found in 16 tries with the learned potential OrbMol-v2, refined in PBE0-D3(BJ). It was followed downhill to both sides in PBE0-D3(BJ) too.", "check_against_measurements": "This kind of step is unchecked, as the check had no such case. A check on 9 measured activation energies (of β-hydride elimination from alkyls of B, Al and Ga, and of the decay of SiH4, Si2H6 and GeH4) missed its marks, as only 5 gave a saddle in PBE0. With ωB97M-V added for such saddles, 9 of the same cases give one, and ωB97M-V is off by a mean of 10 kJ/mol (6.3%), and most on Si2H6, whose saddle lies under its products. Its changes between like molecules are 83% off, and too few are clear for a verdict.", "notes": ["In enthalpy the saddle lies below the separate products, so parting those takes more than this barrier."], "from_the_separate_reactants_to_the_saddle_without_tunnelling": {"enthalpy_at_298_K_kJ_per_mol": {"ωB97M-V": 134.0, "PBE0-D3(BJ)": 119.5, "r²SCAN-D4": 108.2, "ωB97M(2)": 141.1, "CCSD(T)": 133.0}, "agreement": "The 5 values agree on its sign. They span 33 kJ/mol, or 25% of ωB97M-V's.", "its_parts_kJ_per_mol": {"ωB97M-V electronic energy": 140.1, "spin–orbit shift": 0.0, "PBE0-D3(BJ) zero-point energy": -1.8, "heating to 298 K": -4.2}, "PBE0-D3(BJ)_entropy_at_298_K_J_per_mol_K": -150, "ωB97M-V_Gibbs_energy_at_1_bar_kJ_per_mol": {"298 K": 179, "500 K": 210, "700 K": 241}, "D3(BJ)_dispersion's_part_of_PBE0's_value_kJ_per_mol": -12.0}, "saddle_in_PBE0-D3(BJ)": {"imaginary_wavenumber_cm⁻¹": 342, "breaking": [{"bond": "N–H", "length_Å": 1.635, "order": 0.22}, {"bond": "Rh–C", "length_Å": 3.222, "order": 0.0}], "forming": [{"bond": "C–H", "length_Å": 1.188, "order": 0.64}, {"bond": "Rh–N", "length_Å": 2.052, "order": 0.49}], "moving_hydrogen's_intrinsic_charge_e": 0.24, "centre's_intrinsic_charge_e": 0.45, "atoms_Å": "Rh 0.000 0.000 0.000; C 1.441 -1.179 2.629; C 0.177 -1.819 3.017; C -0.411 -2.361 1.926; C 0.491 -2.218 0.795; C 1.618 -1.540 1.221; H 2.304 -1.227 3.289; H -0.259 -1.749 4.003; H -1.385 -2.825 1.881; H 0.415 -2.789 -0.118; H 2.525 -1.396 0.650; C -0.535 -0.997 -1.472; O -0.871 -1.563 -2.403; C -0.693 1.529 -0.722; O -1.126 2.482 -1.170; N 0.568 1.166 1.590; H 1.119 -0.039 2.547; H 1.453 1.628 1.397; H -0.076 1.915 1.826"}}, "rates": {"method": "Transition-state theory for this one path, with no tunnelling or recrossing, for a free precursor molecule in 100 Pa of the co-reactant. It's capped where the step or its reverse would outrun the collisions of hard spheres 5 Å across. Where the two bind by over about 90 kJ/mol, most of the precursor can be held as their complex, and reacts more slowly than this. It's the forward rate alone, in the high-pressure limit, so a small molecule at a reactor's pressure can be far slower, and a surface far faster. The rates aren't checked against measurements, and an error of 10 kJ/mol changes one 8-fold at 300 °C. The methods share their entropies, whose error can be tenfold too, and isn't in the spread.", "200 °C": {"log10_of_the_rate_per_s": {"ωB97M-V": -12.7, "PBE0-D3(BJ)": -11.5, "r²SCAN-D4": -10.7, "ωB97M(2)": -14.3, "CCSD(T)": -12.6}, "spread_across_methods_in_powers_of_ten": 3.6, "in_ωB97M-V": {"set_by": "the saddle", "ΔH_kJ_per_mol": 134, "log10_of_the_prefactor_of_exp(−ΔH/RT)_per_s": 2.1}}, "300 °C": {"log10_of_the_rate_per_s": {"ωB97M-V": -10.1, "PBE0-D3(BJ)": -8.8, "r²SCAN-D4": -7.7, "ωB97M(2)": -10.7, "CCSD(T)": -10.0}, "spread_across_methods_in_powers_of_ten": 3.0, "in_ωB97M-V": {"set_by": "the saddle", "ΔH_kJ_per_mol": 135, "log10_of_the_prefactor_of_exp(−ΔH/RT)_per_s": 2.2}}, "400 °C": {"log10_of_the_rate_per_s": {"ωB97M-V": -8.2, "PBE0-D3(BJ)": -7.1, "r²SCAN-D4": -6.2, "ωB97M(2)": -8.8, "CCSD(T)": -8.2}, "spread_across_methods_in_powers_of_ten": 2.6, "in_ωB97M-V": {"set_by": "the saddle", "ΔH_kJ_per_mol": 135, "log10_of_the_prefactor_of_exp(−ΔH/RT)_per_s": 2.3}}}, "species": [{"species": "RhCp(CO)2", "name": "dicarbonyl(cyclopentadienyl)rhodium", "formula": "C7H5O2Rh", "spin": "singlet", "spins_tried": ["singlet", "triplet"], "starts_relaxed": {"by the learned potential": 30, "by DFT, until clearly higher": 2}, "in_PBE0-D3(BJ)": {"bonds_to_the_centre": [{"ligand": "Cp", "count": 1, "binds": "by 5 of its 5 possible donor atoms", "distances_Å": {"Rh–C": [2.235, 2.237, 2.286, 2.288, 2.288]}, "sum_of_those_bonds'_orders": 0.95, "ligand's_intrinsic_charge_e": -0.37}, {"ligand": "CO", "count": 2, "distances_Å": {"Rh–C": 1.846}, "bond_order": 1.02, "relaxed_force_constant_N_per_m": 335, "ligand's_intrinsic_charge_e": -0.08}], "angles_degrees": {"C–Rh–C": [89], "C–Rh–Cp": [136]}, "centre's_charge_e": {"intrinsic": 0.55, "Bader": 0.47}, "dipole_moment_D": 2.77, "highest_filled_level_eV": -6.05, "orbital_gap_eV": 4.96, "zero_point_energy_kJ_per_mol": 266.1, "entropy_at_298_K_J_per_mol_K": 407, "strongest_harmonic_infrared_bands_[cm⁻¹,km/mol]": [[525, 51], [604, 31], [810, 79], [2085, 894], [2145, 893]], "atoms_Å": "Rh 0.000 0.000 0.000; C 1.302 -0.557 1.795; C -0.069 -0.631 2.143; C -0.682 -1.687 1.388; C 0.288 -2.209 0.524; C 1.506 -1.479 0.741; H 2.034 0.114 2.212; H -0.559 -0.041 2.902; H -1.710 -2.000 1.461; H 0.147 -3.001 -0.194; H 2.439 -1.658 0.231; C 0.555 0.410 -1.712; O 0.901 0.667 -2.769; C -1.216 1.383 -0.114; O -1.965 2.242 -0.185"}}, {"species": "NH3", "name": "ammonia", "formula": "H3N", "smiles": "N", "spin": "singlet"}, {"species": "Rh(NH2)(CO)2", "name": "amidodicarbonylrhodium", "formula": "C2H2NO2Rh", "spin": "singlet", "spins_tried": ["singlet", "triplet"], "starts_relaxed": {"by the learned potential": 30, "by DFT, until clearly higher": 10}, "in_PBE0-D3(BJ)": {"bonds_to_the_centre": [{"ligand": "NH2", "count": 1, "distances_Å": {"Rh–N": 1.913}, "bond_order": 0.77, "relaxed_force_constant_N_per_m": 336, "ligand's_intrinsic_charge_e": -0.37}, {"ligand": "CO", "count": 1, "distances_Å": {"Rh–C": 1.864}, "bond_order": 0.95, "relaxed_force_constant_N_per_m": 261, "ligand's_intrinsic_charge_e": -0.06}, {"ligand": "CO", "count": 1, "distances_Å": {"Rh–C": 1.802}, "bond_order": 1.15, "relaxed_force_constant_N_per_m": 377, "ligand's_intrinsic_charge_e": 0.0}], "angles_degrees": {"C–Rh–C": [87], "C–Rh–N": [117, 156]}, "centre's_charge_e": {"intrinsic": 0.44, "Bader": 0.58}, "dipole_moment_D": 1.39, "highest_filled_level_eV": -6.97, "orbital_gap_eV": 4.74, "zero_point_energy_kJ_per_mol": 111.6, "entropy_at_298_K_J_per_mol_K": 357, "strongest_harmonic_infrared_bands_[cm⁻¹,km/mol]": [[539, 30], [637, 65], [693, 53], [2097, 1029], [2166, 556]], "atoms_Å": "Rh 0.000 0.000 0.000; N 0.375 -0.938 -1.624; H 0.555 -1.933 -1.669; H 0.795 -0.507 -2.438; C -1.063 0.860 1.266; O -1.723 1.383 2.032; C 1.394 0.352 1.086; O 2.290 0.566 1.759"}}, {"species": "CpH", "name": "cyclopentadiene", "formula": "C5H6", "smiles": "C1=CCC=C1", "spin": "singlet"}], "run_times": ["search over shapes, conformers and spins, with the learned potential OrbMol-v2, 4 runs (4 to 15 atoms): 11 to 115 s each on 4 vCPUs (AMD EPYC, Intel Xeon).", "PBE0-D3(BJ) relaxations and vibrations, in the DFT code (15 atoms): 252 s on 8 vCPUs (AMD EPYC).", "single points in four functionals, with PBE0's charges and bond orders, in the DFT code, 2 runs (15 to 19 atoms): 108 to 219 s each on 8 vCPUs (AMD EPYC).", "PBE0-D3(BJ) relaxations and vibrations, in the DFT code, 3 runs (4 to 11 atoms): 7 to 1,640 s each on 4 vCPUs (AMD EPYC).", "single points in four functionals, with PBE0's charges and bond orders, in the DFT code, 3 runs (4 to 11 atoms): 15 to 110 s each on 4 vCPUs (AMD EPYC).", "PBE0 single points without and with spin–orbit coupling, in the DFT code, 2 runs (15 to 19 atoms): 9 to 19 s each on 8 vCPUs (AMD EPYC).", "CCSD(T) in a triple-zeta basis, and MP2 in a quadruple-zeta one, in the DFT code, 2 runs (8 to 15 atoms): 34 to 462 s each on 16 vCPUs (AMD EPYC).", "PBE0 single points without and with spin–orbit coupling, in the DFT code, 3 runs (4 to 11 atoms): 3 to 9 s each on 4 vCPUs (AMD EPYC).", "CCSD(T) in a triple-zeta basis, and MP2 in a quadruple-zeta one, in the DFT code (4 atoms): 3 s on 4 vCPUs (AMD EPYC).", "CCSD(T) in a triple-zeta basis, and MP2 in a quadruple-zeta one, in the DFT code (11 atoms): 24 s on 8 vCPUs (AMD EPYC).", "search for the saddle point, with the learned potential OrbMol-v2 (19 atoms): 420 s on 4 vCPUs (AMD EPYC).", "PBE0-D3(BJ) saddle search and vibrations, in the DFT code (19 atoms): 884 s on 8 vCPUs (AMD EPYC).", "CCSD(T) in a triple-zeta basis, and MP2 in a quadruple-zeta one, in the DFT code (19 atoms): 35 s on one H200."]}